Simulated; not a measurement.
{"formula": "Zr6RhAs2", "space_group": "P-62m", "property": "orbital make-up of the electronic states", "method": {"name": "r²SCAN, with Löwdin's projections of the states", "program": "our DFT code", "known_error": "In our tests on 61 crystals, our DFT code and VASP agreed within 0.05 eV on a centre and 1 point on a share nine times in ten, but another choice of orbitals often changes a share by 10 to 60% of itself, and typically moves a centre by 0.1 eV, or by 0.3 for an early metal's d and 0.7 for a metal's p."}, "notes": ["Our DFT code projects the states on free atoms' orbitals, made orthogonal by Löwdin's method, and our own script averages over energy, so counts and shares are approximate.", "A shell's centre is the mean energy of the middle 80% of its filled states, over all its element's atoms, and its marks are the means around their 10% and 90% points. Its count includes its share of the bonds, so a formally empty shell has one too.", "Energies are from the Fermi level, and states are counted down to −12 eV, or −17 for Zr 4d, As 4s and As 4p. A shell may have gaps between its marks, so its centre is a mean and needn't be a level. Weight in a distant band can pull a mark far out, and the centre too.", "Densities of states are of both spins, and are converged to about 5%, except beside narrow peaks and in dips. Those at the Fermi level are averaged over about 0.1 eV, so beside a steep edge they take in its tail.", "The rest of the states lies in shells that aren't named, such as most elements' outer s, or in no orbital, as between the atoms. Most metals' empty p shells aren't projected on, so their neighbours' counts and shares take in part of that weight."], "values": {"filled_shells": {"Zr 4d": {"electrons_per_atom": 3.1, "centre_eV": -1.85, "lower_mark_eV": -4.6, "upper_mark_eV": -0.3}, "Rh 4d": {"electrons_per_atom": 8.2, "centre_eV": -3.38, "lower_mark_eV": -4.2, "upper_mark_eV": -2.1}, "As 4s": {"electrons_per_atom": 1.5, "centre_eV": -11.63, "lower_mark_eV": -12.1, "upper_mark_eV": -9.9}, "As 4p": {"electrons_per_atom": 3.8, "centre_eV": -3.82, "lower_mark_eV": -5.1, "upper_mark_eV": -1.8}}, "states_at_the_fermi_level_per_eV_per_atom": 0.75, "mean_states_per_eV_per_atom_in_ranges_from_the_fermi_level": {"−1.5 to 0 eV": 0.97, "−0.3 to 0 eV": 0.95, "0 to 0.3 eV": 0.66, "0 to 1.5 eV": 0.62}, "shares_at_the_fermi_level_percent": {"Zr 4d": 81, "Rh 4d": 5, "As 4p": 2, "the rest": 12}, "states_at_the_fermi_level_per_eV_per_atom_of_its_element": {"Zr 4d": 0.91, "Rh 4d": 0.31, "As 4s": 0.009, "As 4p": 0.08}}, "structure": {"cell": {"a": 7.588, "c": 3.603}, "sites": [["Zr", "3f", 0.4146, 0, 0], ["Zr", "3g", 0.7446, 0, 0.5], ["Rh", "1a", 0, 0, 0], ["As", "2d", "1/3", "2/3", 0.5]], "relaxed_in": "r²SCAN", "starting_structure": "a calculated one from the Alexandria database"}, "ground_state": {"method": "r²SCAN", "program": "our DFT code", "energy_above_hull_meV_per_atom": 24, "magnetic_order": "none"}, "notes_on_the_results": {"notes": ["Within 1.5 eV of the Fermi level the density of states, per eV and atom and averaged over about 0.1 eV, is highest (1.30) at −0.85 eV. It stays above half of that from −1.53 to +0.18 eV, which reaches beyond those 1.5 eV. Within 1.5 eV of the Fermi level it is lowest (0.43) at +0.55 eV."]}, "run_times": {"this_property": ["Our DFT code, r²SCAN single point with density of states (9 atoms, 360 k-points, 1,800-point k-mesh for the density of states): 22 s on 16 vCPUs (AMD EPYC)."]}}